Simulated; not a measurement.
{"formula": "EuYbSi4N7", "space_group": "P6_3mc", "property": "a calculation that gave no result", "of": {"calculation": "harmonic phonons", "settings": {"functional": "r2SCAN", "wide": true}}, "method": {"name": "harmonic phonons, for the crystal as relaxed in r²SCAN", "program": "dft"}, "notes": ["The remaining notes are on the crystal's structure and ground state.", "r²SCAN can make the volume of a compound of divalent Eu 5% too small. r²SCAN binds trivalent Yb too weakly, by about 0.6 eV for each Yb atom beyond its usual error, and divalent YbCl₂ by 0.4, in our tests against measurement. It also puts Yb's filled 4f levels too high, which narrows the gap of a compound of divalent Yb or closes it.", "r²SCAN can give a metal moments that are too large, or that the real one lacks, and can choose the wrong order."], "caution": "The crystal's structure or ground state is in some doubt; see the notes after the results.", "structure": {"cell": {"a": 5.978, "c": 9.774}, "sites": [["Eu", "2b", "1/3", "2/3", 0], ["Yb", "2b", "1/3", "2/3", 0.3654], ["Si", "2a", 0, 0, 0.44], ["Si", "6c", 0.1735, 0.8265, 0.6742], ["N", "2a", 0, 0, 0.2497], ["N", "6c", 0.1534, 0.8466, 0.5008], ["N", "6c", 0.4897, 0.5103, 0.7257]], "relaxed_in": "r²SCAN", "starting_structure": "a measured one from the Crystallography Open Database"}, "ground_state": {"method": "r²SCAN", "program": "dft", "energy_above_hull_meV_per_atom": 0, "magnetic_order": "antiferromagnetic", "kind_of_order_is_decided_in_this_method": false}, "notes_on_the_results": {"notes": ["It was stopped before it finished.", "The remaining notes are on the crystal's structure and ground state.", "The magnetic order is undecided, since the lowest states are too close to rank with confidence.", "Its orbitals stay ordered only under a strain of 1.5%, more than they cause, so that was kept, and its energy is a little above its minimum.", "A distortion to a lower symmetry shifts atoms by up to 0.01 Å, which is averaged out in the structure that is given.", "The ground state's Fermi level lies about 0.1 eV below a gap of about 1.8 eV, with 2 holes between them for every 26 atoms. r²SCAN puts europium's filled 4f states too high, which often closes a gap. In that functional the crystal's electrons nearly fill whole bands, so the real one may well be a semiconductor.", "A further run with spin–orbit coupling ended with markedly other moments than the ground state's, which may or may not be the coupling's doing."]}, "run_times": {"this_calculation": ["r²SCAN single point, 93 runs (26 atoms, 128 k-points, spin-polarised): 7.2 to 34 min each on 16 vCPUs, summing to 33 h.", "r²SCAN single point, 83 runs (52 atoms, 64 k-points, spin-polarised): 30 min to 2.8 h each on 32 vCPUs, summing to 88 h.", "r²SCAN single point, with its SCF unconverged, 609 runs (spin-polarised): from 6.3 min (26 atoms, 128 k-points) to 71 min (52 atoms, 64 k-points) on 16 vCPUs, summing to 277 h.", "Together these used 7764 vCPU-hours."]}}